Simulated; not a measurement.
{"formula": "KCeNpS4", "space_group": "Imma", "property": "relaxed structure and formation energy", "method": {"name": "r²SCAN+rVV10", "program": "dft", "known_error": "On compounds of Pa to Cm in our tests, with or without rVV10, it missed over 50 measured formation enthalpies by 0.07 to 0.08 eV per atom and 147 volumes by 2.2% on average."}, "notes": ["A learned potential took the relaxation's first steps, and DFT finished it. No distortion of lower symmetry was looked for, except any that an order of spins or orbitals brings, so the crystal may be unstable against one.", "The values with spin–orbit coupling rest on a further run, with no atom moved and the spins started along c. All the others leave it out. With Pa to Cm we haven't tested the coupling's effect on the formation energy against measurement, and it can differ much between functionals and between programs.", "The hull is built from a list of measured and predicted phases of these elements, in the same method. Most of those were relaxed by a learned potential and then loosely by DFT, which in a few left the potential's cell as it was.", "In our tests the cohesive energies of Th to Cm missed by up to 1 eV per atom.", "A label such as S1 counts that element's sites, in the structure's order.", "The formation energy is relative to bcc K, fcc Ce, α-Np and orthorhombic S₈.", "Our list of phases has no other structure of this formula, so none was compared.", "r²SCAN leaves the 4f electron of trivalent Ce at the Fermi level, which can make an insulator a metal. A partly filled 4f shell has several states in r²SCAN, and a calculation can end in one that is up to 0.1 eV per atom above the lowest.", "A partly filled 5f shell has several states in r²SCAN, and a calculation can end in one that is up to 0.1 eV per atom above the lowest, with another gap and another ranking of the magnetic orders.", "The moments on neptunium are the spins alone, without the orbital moment, which opposes the spin and is usually as large or larger. The real moments on neptunium, and their order, may be quite different, or they may vanish.", "Neptunium has no stable isotope, so this crystal is radioactive.", "r²SCAN+rVV10 can give a metal moments that are too large, or that the real one lacks, and can choose the wrong order.", "The moment on Ce is the spin alone, without the orbital moment, which opposes the spin and is usually larger."], "caution": "Some of these results are doubtful; see the notes after them.", "structure": {"cell": {"a": 8.317, "b": 8.593, "c": 11.953}, "sites": [["K", "4e", 0, 0.25, 0.6284], ["Ce", "4a", 0, 0, 0], ["Np", "4c", 0.25, 0.25, 0.25], ["S", "8h", 0, 0.0436, 0.2376], ["S", "8i", 0.2198, 0.25, 0.0246]], "relaxed_in": "r²SCAN+rVV10", "before_relaxation": {"source": "a calculated one from the Alexandria database", "space_group": "Imma", "cell": {"a": 8.338, "b": 8.559, "c": 11.991}, "sites": [["K", "4e", 0, 0.25, 0.6285], ["Ce", "4a", 0, 0, 0], ["Np", "4c", 0.25, 0.25, 0.25], ["S", "8h", 0, 0.0437, 0.233], ["S", "8i", 0.2145, 0.25, 0.0229]]}}, "values": {"formation_energy_eV_per_atom": -1.94, "energy_above_hull_meV_per_atom": 107, "cohesive_energy_eV_per_atom": 5.15, "band_gap_eV": 0.0, "states_at_fermi_level_per_eV_per_atom": 0.86, "unenhanced_sommerfeld_coefficient_mJ_per_K2_per_mol_of_atoms": 2.02, "density_g_per_cm3": 4.23, "volume_Å3_per_atom": 30.51, "magnetic_order": "ferromagnetic", "kind_of_order_is_decided_in_this_method": false, "net_moment_μB_per_formula_unit": 4.0, "formation_energy_with_spin_orbit_eV_per_atom": -1.933, "band_gap_with_spin_orbit_eV": 0.0, "states_at_fermi_level_with_spin_orbit_per_eV_per_atom": 0.84, "dimensions_of_bonding": 3, "is_polar": false, "nearest_neighbours_Å": {"Np–S": 2.71, "Ce–S": 2.84, "K–S": 2.96}, "neighbours": {"K": "4 S (2 at 2.96 and 2 at 2.99 Å) [KS₄ tetrahedron, angles 104 to 115°]", "Ce": "6 S (4 at 2.84 and 2 at 2.87 Å) [CeS₆ octahedron, angles 78 to 102°]", "Np": "6 S (2 at 2.71 and 4 at 2.74 Å) [NpS₆ octahedron, angles 81 to 99°]", "S1": "2 Np at 2.74 Å, 1 Ce at 2.87 Å and 1 K at 2.99 Å", "S2": "1 Np at 2.71 Å, 2 Ce at 2.84 Å and 1 K at 2.96 Å"}, "lowest_mixture_of_other_formulas": [{"formula": "Ce2NpS5", "space_group": "Pnma", "share_of_atoms": 0.571, "formation_energy_eV_per_atom": -2.255, "structure_is_by_analogy": true}, {"formula": "K2NpS3", "space_group": "C2/m", "share_of_atoms": 0.429, "formation_energy_eV_per_atom": -1.769, "structure_is_from": "Alexandria"}], "energy_above_that_mixture_meV_per_atom": 107}, "notes_on_the_results": {"notes": ["The states at the Fermi level are averaged over about 0.1 eV. Its bands overlap so little that this average may be what gives it most of them, so they and the Sommerfeld coefficient are only rough.", "Through its 6 S, Ce shares edges with 2 Ce and 4 Np. Through its 6 S, Np shares edges with 4 Ce and 2 Np. That count leaves out K.", "The magnetic order is undecided, since the lowest states are too close to rank with confidence.", "Any gap is under 0.05 eV, as the valence and conduction bands touch or nearly do. r²SCAN puts the filled 5f levels of neptunium too high and the empty ones too low, which can close a gap, and then makes its magnetic order unreliable."]}, "run_times": {"relaxation_and_ground_state": ["The learned potential PET-OMat, first guess at the structure, which DFT may not use (14 atoms): 11 s on 4 vCPUs (AMD EPYC).", "r²SCAN+rVV10 single point (14 atoms, 3×3×3 k-mesh, spin-polarised): 9.5 min on 4 vCPUs (Intel Xeon).", "r²SCAN+rVV10 single point, 15 runs (spin-polarised): from 60 s (14 atoms, 96 k-points, light settings) to 27 min (28 atoms, 54 k-points, light settings) on 16 vCPUs, summing to 90 min.", "r²SCAN+rVV10 single point (28 atoms, 108 k-points, spin-polarised): 55 min on 32 vCPUs (Intel Xeon).", "r²SCAN+rVV10 relaxation, with its SCF unconverged, 2 runs (spin-polarised): 2.8 min (14 atoms, 5×5×5 k-mesh) and 29 min (28 atoms, 108 k-points) on 16 vCPUs (Intel Xeon).", "r²SCAN+rVV10 relaxation, 2 runs (14 atoms, spin-polarised, 6 steps): 7.4 min (6×6×6 k-mesh) and 20 min (5×5×5 k-mesh) on 16 vCPUs (Intel Xeon).", "r²SCAN+rVV10 relaxation (28 atoms, 108 k-points, spin-polarised, 5 steps): 78 min on 32 vCPUs (Intel Xeon).", "r²SCAN+rVV10 single point, with its SCF unconverged (28 atoms, 108 k-points, spin-polarised): 19 min on 16 vCPUs (Intel Xeon).", "r²SCAN+rVV10 single point with band energies, 2 runs (14 atoms, 6×6×6 k-mesh, spin-polarised): 1.7 min (bands at 95 k-points) and 3.3 min (bands at 4 k-points) on 16 vCPUs.", "r²SCAN+rVV10 single point with density of states (14 atoms, 48 k-points, 384-point k-mesh for the density of states, spin-polarised): 55 s on 16 vCPUs (AMD EPYC).", "r²SCAN+rVV10+SOC single point with density of states (14 atoms, 48 k-points, 384-point k-mesh for the density of states): 20 min on 16 vCPUs (Intel Xeon).", "Together these used 123 vCPU-hours."]}}